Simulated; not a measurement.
{"formula": "NaLa2GaS5", "space_group": "Cmc2_1", "property": "Bader charges", "method": {"name": "r²SCAN, with Bader's analysis of the density", "program": "our DFT code", "known_error": "In our tests on over 100 crystals, our DFT code's and VASP's mean charges of an element differed by 0.01 e in the median, and by about 0.3 e at most, in perchlorates, where our DFT code's match a calculation with all the electrons."}, "notes": ["Sites are numbered by element in the order of the structure's list, and are given only where an element's atoms differ by 0.05 e or more.", "A Bader charge is not an oxidation state: in a salt it's usually smaller, and in an alloy it also counts how the atoms share the space.", "Our own script averages the atoms' charges, and gives any maximum of the density on a bond between two like atoms of a non-metal or metalloid to those atoms.", "The remaining notes are on the crystal's structure and ground state.", "The gap in r²SCAN is typically 20 to 30% too narrow, by our tests."], "values": {"mean_charges_e": {"Na": 0.85, "La": 1.94, "Ga": 1.28, "S": -1.2}, "charges_of_unlike_sites_e": {"S1": -1.03, "S2": -1.29, "S3": -1.2, "S4": -1.33, "S5": -1.16}, "mean_basin_volumes_Å3": {"Na": 8.3, "La": 20.9, "Ga": 12.4, "S": 28.1}}, "structure": {"cell": {"a": 3.956, "b": 17.425, "c": 11.784}, "sites": [["Na", "4a", 0, 0.2056, 0], ["La", "4a", 0, 0.1197, 0.3342], ["La", "4a", 0, 0.1343, 0.7048], ["Ga", "4a", 0, 0.4413, 0.5749], ["S", "4a", 0, 0.04, 0.971], ["S", "4a", 0, 0.2906, 0.3339], ["S", "4a", 0, 0.3239, 0.6625], ["S", "4a", 0, 0.3602, 0.0133], ["S", "4a", 0, 0.4949, 0.2434]], "relaxed_in": "r²SCAN", "starting_structure": "a calculated one from the Alexandria database"}, "ground_state": {"method": "r²SCAN", "program": "our DFT code", "energy_above_hull_meV_per_atom": 27, "magnetic_order": "none"}, "run_times": {"this_property": ["Our DFT code, r²SCAN single point with Bader charges (18 atoms, 120 k-points): 1.7 min on 4 vCPUs (Intel Xeon)."]}}